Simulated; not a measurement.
{"formula": "Rh4IrPd", "space_group": "P4/mmm", "property": "orbital make-up of the electronic states", "method": {"name": "r²SCAN, with Löwdin's projections of the states", "program": "our DFT code", "known_error": "In our tests on 61 crystals, our DFT code and VASP agreed within 0.05 eV on a centre and 1 point on a share nine times in ten, but another choice of orbitals often changes a share by 10 to 60% of itself, and typically moves a centre by 0.1 eV, or by 0.3 for an early metal's d and 0.7 for a metal's p."}, "notes": ["Our DFT code projects the states on free atoms' orbitals, made orthogonal by Löwdin's method, and our own script averages over energy, so counts and shares are approximate.", "A shell's centre is the mean energy of the middle 80% of its filled states, over all its element's atoms, and its marks are the means around their 10% and 90% points. Its count includes its share of the bonds, so a formally empty shell has one too.", "Energies are from the Fermi level, and states are counted down to −12 eV. A shell may have gaps between its marks, so its centre is a mean and needn't be a level. Weight in a distant band can pull a mark far out, and the centre too.", "Densities of states are of both spins, and are converged to about 5%, except beside narrow peaks and in dips. Those at the Fermi level are averaged over about 0.1 eV, so beside a steep edge they take in its tail.", "The rest of the states lies in shells that aren't named, such as most elements' outer s, or in no orbital, as between the atoms. Most metals' empty p shells aren't projected on, so their neighbours' counts and shares take in part of that weight.", "These states are calculated without spin–orbit coupling, which would split Ir 5d."], "values": {"filled_shells": {"Rh 4d": {"electrons_per_atom": 8.1, "centre_eV": -3.06, "lower_mark_eV": -5.6, "upper_mark_eV": -0.6}, "Ir 5d": {"electrons_per_atom": 7.8, "centre_eV": -3.75, "lower_mark_eV": -6.3, "upper_mark_eV": -0.9}, "Pd 4d": {"electrons_per_atom": 9.2, "centre_eV": -3.17, "lower_mark_eV": -5.2, "upper_mark_eV": -0.9}}, "states_at_the_fermi_level_per_eV_per_atom": 1.44, "mean_states_per_eV_per_atom_in_ranges_from_the_fermi_level": {"−1.5 to 0 eV": 1.26, "−0.3 to 0 eV": 1.33, "0 to 0.3 eV": 1.42, "0 to 1.5 eV": 0.97}, "shares_at_the_fermi_level_percent": {"Rh 4d": 71, "Pd 4d": 15, "Ir 5d": 10, "the rest": 4}, "states_at_the_fermi_level_per_eV_per_atom_of_its_element": {"Rh 4d": 1.54, "Ir 5d": 0.85, "Pd 4d": 1.26}}, "structure": {"cell": {"a": 2.702, "c": 11.499}, "sites": [["Rh", "2g", 0, 0, 0.3284], ["Rh", "2h", 0.5, 0.5, 0.1653], ["Ir", "1a", 0, 0, 0], ["Pd", "1d", 0.5, 0.5, 0.5]], "relaxed_in": "r²SCAN", "starting_structure": "a calculated one from the Alexandria database"}, "ground_state": {"method": "r²SCAN", "program": "our DFT code", "energy_above_hull_meV_per_atom": 46, "magnetic_order": "none"}, "notes_on_the_results": {"notes": ["Within 1.5 eV of the Fermi level the density of states, per eV and atom and averaged over about 0.1 eV, is highest (1.47) at +0.30 eV. Within 1.5 eV of the Fermi level it is lowest (0.25) at the upper end of that range."]}, "run_times": {"this_property": ["Our DFT code, r²SCAN single point with density of states (6 atoms, 507 k-points, 3,456-point k-mesh for the density of states): 34 s on 4 vCPUs (AMD EPYC)."]}}